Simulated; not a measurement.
{"formula": "YRu4Ge6", "space_group": "I-42m", "property": "relaxed structure and formation energy", "method": {"name": "r²SCAN", "program": "dft", "known_error": "On alloys and other crystals with few anions or none in our tests, it missed measured formation enthalpies by 0.05 eV per atom and volumes by 1.5% on average. Its competing phases and elements may have used any of our builds. Put on one zero, their energies agreed within 0.13 meV per atom in nine of ten, but about one magnetic run in fifty ended in another state."}, "notes": ["A learned potential took the relaxation's first steps, and DFT finished it. No distortion of lower symmetry was looked for, except any that an order of spins or orbitals brings, so the crystal may be unstable against one.", "The hull is built from a list of measured and predicted phases of these elements, in the same method. Most of those were relaxed by a learned potential and then loosely by DFT, which in a few left the potential's cell as it was.", "In our tests the cohesive energies of 22 transition metals missed by 0.4 eV per atom on average, and a compound carries its elements' errors in proportion.", "The states at the Fermi level are averaged over about 0.1 eV.", "A label such as Ge1 counts that element's sites, in the structure's order.", "The formation energy is relative to hcp Y (ferromagnetic in r²SCAN, unlike the real metal; the moments lower that metal by about 40 meV per Y atom), hcp Ru and diamond Ge.", "Our list of phases has no other structure of this formula, so none was compared."], "values": {"formation_energy_eV_per_atom": -0.426, "energy_above_hull_meV_per_atom": 62, "cohesive_energy_eV_per_atom": 5.21, "band_gap_eV": 0.0, "states_at_fermi_level_per_eV_per_atom": 0.61, "unenhanced_sommerfeld_coefficient_mJ_per_K2_per_mol_of_atoms": 1.43, "density_g_per_cm3": 8.08, "volume_Å3_per_atom": 17.35, "magnetic_order": "none", "dimensions_of_bonding": 3, "is_polar": false, "nearest_neighbours_Å": {"Ru–Ge": 2.38, "Y–Ru": 3.08}, "neighbours": {"Y": "4 Ru at 3.08 Å and 12 Ge (4 at 3.18, 4 at 3.24 and 4 at 3.47 Å)", "Ru": "6 Ge at 2.38 to 2.60 Å, 3 Ru (2 at 2.73 and 1 at 3.19 Å) and 1 Y at 3.08 Å", "Ge1": "4 Ru at 2.51 Å, 4 Ge at 3.00 Å and 2 Y at 3.24 Å", "Ge2": "4 Ru (1 at 2.38, 2 at 2.52 and 1 at 2.60 Å), 3 Ge (2 at 3.00 and 1 at 3.26 Å) and 2 Y at 3.18 and 3.47 Å"}, "lowest_mixture_of_other_formulas": [{"formula": "Ru2Ge3", "space_group": "Pbcn", "share_of_atoms": 0.545, "formation_energy_eV_per_atom": -0.326, "structure_is_from": "the Materials Project"}, {"formula": "Y2Ru3Ge5", "space_group": "Ibam", "share_of_atoms": 0.364, "formation_energy_eV_per_atom": -0.677, "structure_is_from": "the Materials Project"}, {"formula": "YRu2Ge2", "space_group": "I4/mmm", "share_of_atoms": 0.091, "formation_energy_eV_per_atom": -0.705, "structure_is_from": "the Materials Project"}], "energy_above_that_mixture_meV_per_atom": 62}, "structure": {"cell": {"a": 6.475, "c": 9.104}, "sites": [["Y", "2a", 0, 0, 0], ["Ru", "8i", 0.1744, 0.1744, 0.4155], ["Ge", "4c", 0, 0.5, 0], ["Ge", "8i", 0.1783, 0.1783, 0.7006]], "relaxed_in": "r²SCAN", "before_relaxation": {"source": "a calculated one from the Alexandria database", "space_group": "I-42m", "cell": {"a": 6.523, "c": 9.196}, "sites": [["Y", "2a", 0, 0, 0], ["Ru", "8i", 0.1747, 0.1747, 0.4157], ["Ge", "4c", 0, 0.5, 0], ["Ge", "8i", 0.1785, 0.1785, 0.701]]}}, "notes_on_the_results": {"notes": ["The relaxed crystal is itself among the listed phases, one built by analogy with a form of YRu₄Sn₆.", "No lower state came from starting with parallel or opposed spins."]}, "run_times": {"relaxation_and_ground_state": ["The learned potential PET-MAD, first guess at the structure, which DFT may not use (11 atoms): 15 s on 4 vCPUs (AMD EPYC).", "r²SCAN single point, 7 runs (11 atoms): from 16 s (192 k-points, light settings) to 58 s (192 k-points, spin-polarised, light settings) on 4 vCPUs (Intel Xeon), summing to 3.9 min.", "r²SCAN single point, 4 runs (spin-polarised, light settings): from 14 s (11 atoms, 192 k-points) to 46 s (22 atoms, 96 k-points) on 16 vCPUs (Intel Xeon), summing to 2.1 min.", "r²SCAN relaxation (11 atoms, 192 k-points, 6 steps): 14 s on 16 vCPUs (Intel Xeon).", "r²SCAN single point with band energies (11 atoms, 6×6×6 k-mesh, bands at 106 k-points): 16 s on 16 vCPUs (Intel Xeon).", "Together these used 59 vCPU-minutes."]}}